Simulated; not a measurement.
{"formula": "Gd2CuSi3", "space_group": "Fmmm", "property": "relaxed structure and formation energy", "method": {"name": "r²SCAN", "program": "dft", "known_error": "On alloys and other crystals with few anions or none in our tests, it missed measured formation enthalpies by 0.05 eV per atom and volumes by 1.5% on average. Its competing phases and elements may have used any of our builds. Put on one zero, their energies agreed within 0.13 meV per atom in nine of ten, but about one magnetic run in fifty ended in another state."}, "notes": ["A learned potential took the relaxation's first steps, and DFT finished it. No distortion of lower symmetry was looked for, except any that an order of spins or orbitals brings, so the crystal may be unstable against one.", "The hull is built from a list of measured and predicted phases of these elements, in the same method. Most of those were relaxed by a learned potential and then loosely by DFT, which in a few left the potential's cell as it was.", "In our tests the cohesive energies of 22 transition metals missed by 0.4 eV per atom on average, and a compound carries its elements' errors in proportion.", "The states at the Fermi level are averaged over about 0.1 eV.", "A label such as Gd1 counts that element's sites, in the structure's order.", "The formation energy is relative to ferromagnetic hcp Gd, fcc Cu and diamond Si.", "r²SCAN can choose the wrong magnetic order in a metal."], "structure": {"cell": {"a": 7.992, "b": 8.271, "c": 13.838}, "sites": [["Gd", "8f", 0.25, 0.25, 0.25], ["Gd", "8h", 0, 0.2439, 0], ["Cu", "8i", 0, 0, 0.3335], ["Si", "8i", 0, 0, 0.1692], ["Si", "16n", 0.2444, 0, 0.4154]], "relaxed_in": "r²SCAN", "before_relaxation": {"source": "a guess, made by putting other elements into another crystal's structure, and relaxing or resizing it with learned potentials", "space_group": "Fmmm", "cell": {"a": 7.989, "b": 8.288, "c": 13.807}, "sites": [["Gd", "8f", 0.25, 0.25, 0.25], ["Gd", "8h", 0, 0.2433, 0], ["Cu", "8i", 0, 0, 0.3344], ["Si", "8i", 0, 0, 0.1697], ["Si", "16n", 0.2459, 0, 0.4153]]}}, "values": {"formation_energy_eV_per_atom": -0.771, "energy_above_hull_meV_per_atom": 0, "cohesive_energy_eV_per_atom": 5.09, "band_gap_eV": 0.0, "states_at_fermi_level_per_eV_per_atom": 0.25, "unenhanced_sommerfeld_coefficient_mJ_per_K2_per_mol_of_atoms": 0.6, "density_g_per_cm3": 6.71, "volume_Å3_per_atom": 19.06, "magnetic_order": "antiferromagnetic", "kind_of_order_is_decided_in_this_method": true, "net_moment_μB_per_formula_unit": 0.0, "dimensions_of_bonding": 3, "is_polar": false, "nearest_neighbours_Å": {"Cu–Si": 2.26, "Gd–Si": 3.08}, "neighbours": {"Gd1": "8 Si (4 at 3.08 and 4 at 3.09 Å) and 4 Cu at 3.10 Å", "Gd2": "10 Si (2 at 3.09, 4 at 3.10 and 4 at 3.11 Å) and 2 Cu at 3.13 Å", "Cu": "3 Si (2 at 2.26 and 1 at 2.27 Å) and 6 Gd (4 at 3.10 and 2 at 3.13 Å)", "Si1": "1 Cu at 2.27 Å, 2 Si at 2.35 Å and 6 Gd at 3.09 Å", "Si2": "1 Cu at 2.26 Å, 2 Si at 2.34 and 2.35 Å and 6 Gd (2 at 3.08, 2 at 3.10 and 2 at 3.11 Å)"}, "shortest_distances_of_other_pairs_Å": {"Gd–Gd": 4.0}, "lowest_mixture_of_other_formulas": [{"formula": "Gd3Cu2Si4", "space_group": "C2/m", "share_of_atoms": 0.618, "formation_energy_eV_per_atom": -0.757, "structure_is_by_analogy": true}, {"formula": "Gd10Si17", "space_group": "Imm2", "share_of_atoms": 0.265, "formation_energy_eV_per_atom": -0.691, "structure_is_by_analogy": true}, {"formula": "GdCuSi2", "space_group": "Cmcm", "share_of_atoms": 0.118, "formation_energy_eV_per_atom": -0.62, "structure_is_from": "Alexandria"}], "energy_above_that_mixture_meV_per_atom": -47}, "notes_on_the_results": {"notes": ["Another structure of this formula, one built by analogy with a form of Er₂CuSi₃, in space group Imm2, lies 31 meV per atom above the crystal.", "The relaxed crystal is itself among the listed phases, one built by analogy with a form of Y₂CuSi₃.", "Its electrons could fill whole bands, but these overlap the next by at least 0.74 eV."]}, "run_times": {"relaxation_and_ground_state": ["The learned potential PET-OMat, first guess at the structure, which DFT may not use (12 atoms): 9 s on 4 vCPUs (AMD EPYC).", "r²SCAN single point, 5 runs (12 atoms, spin-polarised): from 17 s (36 k-points) to 58 s (144 k-points, light settings) on 4 vCPUs (Intel Xeon), summing to 3.1 min.", "r²SCAN single point, 24 runs (spin-polarised): from 13 s (12 atoms, 6×6×6 k-mesh, light settings) to 1.9 min (24 atoms, 252 k-points) on 16 vCPUs, summing to 15 min.", "r²SCAN relaxation, 4 runs (spin-polarised): from 23 s (12 atoms, 192 k-points, 5 steps) to 2.8 min (24 atoms, 252 k-points, 4 steps) on 16 vCPUs (Intel Xeon), summing to 5.8 min.", "r²SCAN single point with band energies (24 atoms, 252 k-points, bands at 274 k-points, spin-polarised): 4.9 min on 16 vCPUs (Intel Xeon).", "Together these used 6.9 vCPU-hours."]}}